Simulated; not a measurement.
{"film": "amorphous In–Ga–Zn oxide (In:Ga:Zn = 10:1:1)", "defect": "a doubly ionised oxygen vacancy", "series": "Oxygen vacancies in whole cells of amorphous In–Ga–Zn oxides, from film to film", "method": "Plane-wave PAW DFT in our DFT code, at the one k-point (¼, ¼, ¼) and at the film's own fixed lattice. r²SCAN found the structures, with the middle of a smooth cutoff at 330 eV in the searches and then at 540 eV. HSE06, DD-PBE0 and HISS are single points at those structures, at 510 eV. DD-PBE0 has 1/ε∞ = 0.25 of exact exchange, by the film's calculated ε∞, and HISS is a double range-separated hybrid. An even number of electrons was relaxed without spin, and then tested for a lower magnetic state in r²SCAN, but not in the hybrids. \"HSE06, relaxed\" has each structure converged again in HSE06. The search alone was at the k-point (½, ½, ½). A site is named by the metals about its O in the perfect film. A vacancy's site is the O's place that is left over when all O are matched to those by the least movement. The vacancy was relaxed at every O, and again with each near O halfway into it. Further starts came from a learned potential, which relaxed nine hard shakes at every O, and annealed the 16 lowest sites for 16 ps at up to 900 K. The neutral vacancy was relaxed at every O and about the lowest ionised forms, with metals drawn together, but had no anneal of its own, which may raise the level. A neutral form counts only if it keeps its electrons, though one that gives them to the conduction band may lie lower. A minimum or a hop wasn't kept if its atoms that move over 0.5 Å (16 or more, for a neutral form) form a chain across the cell, and so join their own images. A glass can relax for good when it's disturbed. So at low or limiting minima the defect was undone and the film relaxed, and any gain of over 0.05 eV was added back there, and at each minimum that is nearer to that film than to the first. That test can miss a gain, so a low site may still owe some of its depth to one. It can also find a gain that a form hadn't taken, which puts that form too high. A vacancy's O was put back in its own place and in other holes, 24 of them for the lowest sites. A minimum's chain across the cell was counted from the first film. But once the search had ended, up to two refused minima of charge +2 were tested further, if they lay over 0.05 eV under the lowest and had no chain as counted from a film that had relaxed for good. Each was kept if it stayed that low after more tests for a gain, and also after allowing for its change against plain vacancies in a cell four times as large. A gain that those tests found was also added back at any kept minimum that is nearer to its film than to every earlier one. The table's energies are r²SCAN single points at 540 eV on the search's structures. An O's lowest minimum may also be one that the search for hops came upon, and the low sites were searched hardest. The cell's lowest were relaxed again at 540 eV. A linear fit of ours, of the hybrids' energies to interatomic distances, then picked any further minima of charge +2 that a hybrid might put under the lowest, and up to three of those were converged too. One was passed over if it lay in another relaxed film, or if its own or a neighbour's undoing showed a gain in r²SCAN, or by that fit one of over half its depth in a hybrid. No value is the fit's. A formation energy has the Fermi level at the same method's conduction edge, with the atoms at rest, counts O from ½O₂ and H from ½H₂, and has Kumagai and Oba's correction for a charge's images, as the mean over the cell's converged structures at that charge. The level is the Fermi level at which the lowest forms that were found at the two charges tie, wherever they lie in the cell. It's counted from that edge, so one in the gap is negative. Lengths, charges and harmonic wavenumbers are r²SCAN's. In, Ga and Zn count as bonded to O within 2.65, 2.35 and 2.5 Å, and to H within 2.45, 2.2 and 2.25. A bond to O is broken or made if it passes that by 0.15 Å on both sides.", "film's_making": "The film is modelled by 7 cubic, periodic and stoichiometric cells of 177 atoms, with no surface and no hydrogen of their own. A learned potential cooled each from a melt, at 30 K/ps from 1,900 to 700 K, at no pressure. Most compositions were cooled more slowly, but those like this one then tend to crystallise. 1 more of this film's cells was dropped for beginning to crystallise. r²SCAN relaxed the cells to zero pressure, though a cube keeps a shear stress of about 1 GPa, and aged them: it put a vacancy (neutral, and +2) or a proton at each O, or a hydride beside each metal atom, relaxed, undid that and relaxed again, and kept any form that was over 0.04 eV lower with no O–O or metal–metal bond. A wider search can still find lower ones. A sputtered or ALD film isn't made so, and its structure may differ.", "known_errors": "In six cells of different compositions, r²SCAN's search for the ionised vacancy went on with more starts at every O, about 65% more hops and a longer anneal at 1,000 K, which lowered the lowest site in two, by 0.05 and 0.15 eV (2 and 10% of the long-range barrier). None of those cells was of lowered density. A minimum that is nearer to several relaxed films than to the first takes the greatest of their gains, which may be too much. At the search's own sites every method takes r²SCAN's gain, which the lowest has in about a third of the cells. Some of a site's depth in a hybrid may be a gain of the film's that r²SCAN lacks. The remaining tests were of defects at single sites in such films. Forms in five compositions were relaxed again in cells eight times as large, in r²SCAN at the lower cutoff and with no new search. Some bare vacancies then gave their electrons to the band, and fell by 0.4 to 1.5 eV (30% of r²SCAN's gap or more), so the small cell can hold forms that a film wouldn't. They were all three neutral ones whose filled level lay within 0.3 eV of the conduction edge, three of 13 from there to 0.7, and seven of nine at +1 within 0.6, but none of 13 deeper forms. With electrons kept at the defect, 39 levels moved by 0.05 eV (root mean square; 4% of that gap), and 81 formation energies by 0.06, but 20 others, in which more than five atoms move over 0.5 Å, by 0.18 (15%). At the same structures, 16 r²SCAN levels differed in VASP by 0.04 eV, and 40 formation energies by 0.07 (root mean squares; 3 and 5% of the gap). From each method's conduction edge, 29 levels lay on average 0.57 eV higher in r²SCAN than in the RPA with G₀W₀'s edge, and 0.40 higher in HSE06 (19 and 14% of G₀W₀'s gap). DD-PBE0's and HISS's differed from the RPA's by 2 and 5% of it (root mean squares), though their gaps are 17% wider.", "lab_check": "We found no measured thermodynamic level or formation energy of this defect in an amorphous film, so those and their trends with composition are unchecked. In crystalline ZnO, each method makes the vacancy deep, with no stable +1 charge, as is observed. Its filled level's depth there was 32% (1.0 eV) less than its absorption peak's energy in HSE06, which misses our bar of 0.8 eV, and 9 to 11% less in DD-PBE0 and HISS. With no bar set, 53 neutral vacancies' filled levels in amorphous InGaZnO₄ were compared with the mean optical depths of states in two sorts of transistor, which were put down to vacancies only by comparison with DFT. On average HSE06's were 17 and 31% too shallow, DD-PBE0's 36 and 13% too deep, and HISS's within 15%. HSE06's gap of amorphous InGaZnO₄ is 21% under measured ones, and DD-PBE0's and HISS's are 8 to 9% over.", "cell": {"name": "cell 6", "atoms": "In60 Ga6 Zn6 O105", "side_Å": 13.31, "film's_density_g/cm³": 6.57, "defects_per_cm³": "4e+20"}, "table_in_r²SCAN": {"columns": "the O that was taken out and its metals; after a plain relaxation, the O whose place is vacant, the furthest move of an atom in Å and the energy; and the energy of the lowest minimum that was found with the first O's place vacant. Energies are in eV, over the table's lowest.", "rows": ["72 In3 72 0.7 1.92 1.92", "73 In3Zn 73 0.8 2.68 2.66", "74 In3 74 0.6 2.45 2.45", "75 In3Ga 75 0.9 1.62 1.49", "76 In3 76 1.0 0.35 0.35", "77 In4 77 0.4 1.64 1.17", "78 In3Ga 128 2.0 0.56 1.62", "79 In4 79 1.4 2.12 2.12", "80 In2Zn2 80 1.2 0.53 0.53", "81 In4 81 1.4 1.27 0.73", "82 In2Ga 126 1.9 0.91 1.33", "83 In2GaZn 83 0.5 1.36 1.36", "84 In3 84 0.8 1.99 1.99", "85 In3 85 1.0 0.52 0.33", "86 In3Zn 86 0.8 1.08 1.08", "87 In4 87 1.3 1.35 1.35", "88 In4 88 0.9 1.15 0.69", "89 In3Zn 89 0.9 1.13 1.13", "90 In3 90 0.9 1.30 0.28", "91 InGaZn 91 0.8 1.72 1.72", "92 In2Ga 121 3.0 0.33 none", "93 In2Ga 93 0.9 1.59 1.59", "94 In3 94 0.6 2.05 2.05", "95 In4 95 0.6 2.57 2.34", "96 In3Zn 96 0.7 2.25 2.25", "97 In4 97 0.9 1.49 0.54", "98 In3 98 0.9 1.10 0.77", "99 In4 88 1.4 1.50 1.46", "100 In3Zn 100 1.1 1.11 1.11", "101 In3 101 1.0 1.41 1.41", "102 In3 102 0.5 1.21 1.19", "103 In3Zn 103 1.8 2.16 2.16", "104 In4 104 1.4 1.19 1.19", "105 In4 105 0.8 1.26 0.92", "106 In2Zn 106 0.8 0.56 0.54", "107 In3Ga 107 1.4 2.64 2.55", "108 In3Zn 108 1.1 2.08 1.98", "109 In4 109 1.4 1.30 1.30", "110 In4 110 0.8 0.50 0.00", "111 In4 111 1.2 0.74 0.35", "112 In4 112 1.1 1.90 1.88", "113 In3Zn 80 2.5 0.53 1.56", "114 In3 114 1.0 1.41 1.41", "115 In3Ga 115 0.9 2.61 2.61", "116 In3 116 1.1 1.96 1.50", "117 In4 117 0.9 1.54 1.54", "118 In4 118 1.0 1.08 0.67", "119 In3Zn 119 0.5 3.13 3.13", "120 In4 120 0.7 1.92 1.61", "121 In4 121 0.9 0.33 0.14", "122 Ga2Zn 122 0.9 1.82 0.84", "123 In3Ga 123 1.1 1.40 1.40", "124 In4 124 0.7 1.63 1.37", "125 In4 149 1.9 0.91 0.85", "126 In3Ga 149 1.8 0.72 0.53", "127 In4 127 1.3 2.59 2.59", "128 In2Zn2 128 0.7 0.64 0.53", "129 In3Ga 129 0.8 2.22 2.22", "130 In4 130 0.9 1.37 1.25", "131 In3Zn 131 1.0 1.69 1.29", "132 In4 132 0.8 1.37 1.37", "133 In4 133 0.6 1.97 1.97", "134 In3 134 0.8 1.26 1.06", "135 In2Ga 135 1.2 1.96 1.58", "137 In2Ga 137 0.9 0.71 0.47", "138 InGa2 83 2.2 1.36 2.23", "139 In3 139 0.6 1.05 0.79", "140 In4 140 0.5 1.60 1.49", "141 In4 141 1.1 1.36 1.34", "142 In4 142 0.9 1.51 1.43", "143 In3 143 0.8 1.78 1.75", "144 In4 144 0.7 2.46 2.46", "145 In2Ga 145 1.1 1.38 1.38", "146 In3 146 0.7 1.45 1.44", "147 In3Zn 172 1.7 0.42 0.50", "148 In2Ga 152 1.9 1.91 none", "149 In4 150 1.6 0.50 0.37", "150 In3Zn 150 1.4 0.50 0.50", "151 In4 151 1.0 1.67 1.67", "152 In3Ga 152 1.1 1.62 1.62", "153 In4 153 0.7 1.65 1.65", "154 InGa2 93 1.5 2.35 none", "155 In3 155 0.7 2.04 1.18", "156 In3 156 1.2 1.38 1.38", "157 In3Ga 157 0.4 2.07 2.07", "158 In4 165 1.7 0.56 none", "159 In2Zn2 159 0.8 1.47 0.66", "160 In4 160 1.0 1.40 1.40", "161 In4 149 1.6 0.52 0.46", "162 In3Zn 162 1.2 1.99 1.97", "163 In3Zn 163 0.5 1.69 1.69", "164 In3 164 0.7 0.76 0.76", "165 In4 165 0.4 0.75 0.49", "166 In4 166 0.7 0.86 0.86", "167 In2Zn 167 0.4 2.29 2.29", "168 In3Zn 168 0.5 2.71 2.71", "169 In2Ga 169 0.5 0.88 0.88", "170 In4 149 2.4 0.52 none", "171 In4 171 0.9 1.69 1.69", "172 In3 172 1.4 0.42 0.42", "173 In3 173 0.5 1.20 0.46", "174 In4 174 1.3 1.38 1.38", "175 In3 175 1.8 0.52 0.43", "176 In4 176 1.4 0.69 0.63"], "after_a_plain_relaxation": {"mean_eV": 1.42, "standard_deviation_eV": 0.65, "mean_by_metals_eV": {"In2Zn2": "0.88 at 3 sites", "In2Ga": "1.21 at 8 sites", "In3": "1.34 at 22 sites", "In4": "1.35 at 40 sites", "In3Ga": "1.65 at 10 sites", "In3Zn": "1.68 at 15 sites"}}}, "cell's_gap_eV": {"r²SCAN": 1.04, "HSE06": 2.03, "DD-PBE0": 2.72, "HISS": 2.94, "HSE06, relaxed": 2.1}, "lowest_at_charge_+2": [{"site": "O 110 (In4)", "its_metals_in_the_perfect_film_(and_how_many_O_each_has)": "In at 2.10 Å (5 O), In at 2.13 Å (5 O), In at 2.16 Å (5 O), In at 2.45 Å (6 O)", "film's_change": {"furthest_move": "O by 1.37 Å", "move_over_0.5_Å": "19 O and 7 In", "bonds_broken": "13 In–O and 2 Zn–O", "bonds_made": "14 In–O and 1 Zn–O"}, "atoms_within_3.5_Å_xyz": "O 0.65 -1.50 1.38; O 1.79 1.59 -0.59; In 0.87 0.59 -2.39; O -0.91 1.40 -2.01; O -2.61 -0.09 0.57; In -1.46 -1.84 1.29; In 2.51 0.41 0.96; In -1.74 1.33 1.88; O -0.75 2.78 0.71; O -1.23 -0.51 2.94; O 3.15 -1.26 -0.21; O 1.34 -1.44 -2.84", "formation_energy_eV": {"r²SCAN": 0.99, "DD-PBE0": 1.62}, "notes": ["Converging it again in HSE06 moved an atom by 0.8 Å, to another structure, so that has no value.", "Here or in a minimum beside it the film itself has relaxed for good, for which 0.25 eV, from the search, was added to every method's energy."]}, {"site": "O 110 (In4)", "its_metals_in_the_perfect_film_(and_how_many_O_each_has)": "In at 2.10 Å (5 O), In at 2.13 Å (5 O), In at 2.16 Å (5 O), In at 2.45 Å (6 O)", "film's_change": {"furthest_move": "O by 1.36 Å", "move_over_0.5_Å": "14 O and 6 In", "bonds_broken": "9 In–O and 2 Zn–O", "bonds_made": "11 In–O, 1 Ga–O and 1 Zn–O"}, "formation_energy_eV": {"r²SCAN": 1.14, "HSE06": 1.21, "DD-PBE0": 1.83, "HSE06, relaxed": 1.26}, "notes": ["Here or in a minimum beside it the film itself has relaxed for good, for which 0.25 eV, from the search, was added to every method's energy."]}], "lowest_at_charge_0,_from_279_starts": [{"site": "O 173 (In3)", "trapped_electrons": {"of_the_highest_filled_level": "In with 4 O has 18% (and gains 0.52 e), In with 5 O has 15% (and gains 0.44 e)", "closest_of_those_metals": "In–In at 2.87 Å, against 3.39 in the perfect film"}, "film's_change": {"furthest_move": "O by 1.20 Å", "move_over_0.5_Å": "6 O and 1 In", "bonds_broken": "4 In–O, 1 Ga–O and 2 Zn–O", "bonds_made": "5 In–O and 1 Zn–O"}, "formation_energy_eV": {"r²SCAN": 2.34, "HSE06": 2.05, "DD-PBE0": 2.08, "HISS": 2.32, "HSE06, relaxed": 2.01}, "notes": ["Here, in r²SCAN, the highest filled level lies over the conduction edge or within 0.3 eV of it, so in a larger cell the band may take its electrons.", "Here or in a minimum beside it the film itself has relaxed for good, for which 0.07 eV, from the search, was added to every method's energy."]}, {"site": "O 173 (In3)", "trapped_electrons": {"of_the_highest_filled_level": "In with 4 O has 18% (and gains 0.51 e), In with 5 O has 17% (and gains 0.48 e)", "closest_of_those_metals": "In–In at 2.85 Å, against 3.39 in the perfect film"}, "film's_change": {"furthest_move": "O by 1.23 Å", "move_over_0.5_Å": "5 O and 1 In", "bonds_broken": "4 In–O, 1 Ga–O and 1 Zn–O", "bonds_made": "4 In–O and 1 Zn–O"}, "formation_energy_eV": {"r²SCAN": 2.41, "HSE06": 2.06, "DD-PBE0": 2.09, "HISS": 2.31, "HSE06, relaxed": 2.03}, "notes": ["Here, in r²SCAN, the highest filled level lies over the conduction edge or within 0.3 eV of it, so in a larger cell the band may take its electrons.", "Here or in a minimum beside it the film itself has relaxed for good, for which 0.07 eV, from the search, was added to every method's energy."]}, {"site": "O 169 (In2Ga)", "trapped_electrons": {"of_the_highest_filled_level": "Ga with 3 O has 19% (and gains 0.65 e), In with 4 O has 16% (and gains 0.48 e)", "closest_of_those_metals": "Ga–In at 2.62 Å, against 3.08 in the perfect film"}, "film's_change": {"furthest_move": "O by 0.87 Å", "move_over_0.5_Å": "3 O", "bonds_broken": "1 In–O, 1 Ga–O and 1 Zn–O", "bonds_made": "1 In–O and 1 Zn–O"}, "atoms_within_3.5_Å_xyz": "In -1.18 1.24 -0.53; Ga -1.05 -0.31 1.58; O 0.44 -1.62 1.67; In 1.57 -1.94 -0.53; O -0.34 -2.47 -0.97; O 0.08 2.19 -1.93; O 2.81 -0.64 0.52; O -2.35 0.01 -1.84; O -0.50 1.21 2.70; In 1.79 -0.21 2.59; O 0.32 -0.47 -3.31; O 2.28 1.65 1.85; In 3.09 1.39 -0.12; In -1.29 -1.69 -2.70; O -0.27 3.39 0.54", "formation_energy_eV": {"r²SCAN": 2.95, "HSE06": 2.65, "DD-PBE0": 2.66, "HISS": 2.94, "HSE06, relaxed": 2.64}}, {"site": "O 143 (In3)", "trapped_electrons": {"of_the_highest_filled_level": "In with 3 O has 20% (and gains 0.69 e), In with 5 O has 13% (and gains 0.40 e)", "closest_of_those_metals": "In–In at 2.70 Å, against 2.98 in the perfect film"}, "film's_change": {"furthest_move": "In by 0.81 Å", "move_over_0.5_Å": "2 In and 3 O", "bonds_broken": "2 In–O", "bonds_made": "2 In–O and 1 Ga–O"}, "formation_energy_eV": {"r²SCAN": 2.96, "HSE06": 2.74, "DD-PBE0": 2.76, "HISS": 3.26, "HSE06, relaxed": 2.68}}], "level_(+2/0)_from_the_conduction_edge_eV": {"r²SCAN": 0.67, "HSE06": 0.52, "DD-PBE0": 0.23, "HISS": 0.22}, "methods_agree_on_its_sign": true, "notes": ["The defect was undone at 50 minima of charge +2, and gains of up to 0.37 eV were added back at 113 of all 560."], "run_times": ["rough r²SCAN relaxations of a search, in our DFT code, 132 runs (176 atoms): 81 to 1,968 s each on 4 vCPUs (AMD EPYC, Intel Xeon).", "relaxations with a learned potential, and not DFT, 2 runs (176 atoms): 121 s each on one shared H100.", "anneals by molecular dynamics, and relaxations with a learned potential, and not DFT, 2 runs (176 atoms): 331 to 352 s each on one shared H100.", "r²SCAN single points at the search's sites, with the search for lower states, in our DFT code, 7 runs (176 atoms): 44 to 110 s each on one H100.", "r²SCAN relaxation and single point, in our DFT code, 10 runs (176 atoms): 205 to 874 s each on 8 vCPUs (AMD EPYC, Intel Xeon).", "single points in HSE06, DD-PBE0, HISS, with the search for lower states, in our DFT code, 17 runs (176 atoms): 41 to 59 s each on one H100.", "HSE06 relaxation and single point, in our DFT code, 10 runs (176 atoms): 25 to 34 s each on one H100.", "r²SCAN relaxation and single point, in our DFT code (177 atoms): 12 s on one H200.", "single points in HSE06, DD-PBE0, HISS, with the search for lower states, in our DFT code (177 atoms): 38 s on one H200.", "HSE06 relaxation and single point, in our DFT code (177 atoms): 21 s on one H200.", "rough r²SCAN relaxations of a search, in our DFT code (177 atoms): 35 s on 8 vCPUs (AMD EPYC).", "single points in r²SCAN, HSE06, DD-PBE0, HISS, with the search for lower states, in our DFT code (177 atoms): 131 s on one H200.", "single points in HSE06, with the search for lower states, in our DFT code (177 atoms): 39 s on one H200.", "the whole cell's rough r²SCAN force constants, by finite differences, in our DFT code, 13 runs (176 atoms): 155 to 223 s each on one H100.", "r²SCAN saddle search and single point, in our DFT code, 7 runs (176 atoms): 228 to 869 s each on 8 vCPUs (AMD EPYC, Intel Xeon).", "HSE06 saddle search and single point, in our DFT code, 7 runs (176 atoms): 32 to 64 s each on one H100.", "the molecule O₂ in each method, in our DFT code (2 atoms): 82 s on one H200."]}